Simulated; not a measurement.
{"formula": "K2HgZn2Se4", "space_group": "C2/m", "property": "orbital make-up of the electronic states", "method": {"name": "r²SCAN+rVV10, with Löwdin's projections of the states", "program": "our DFT code", "known_error": "In our tests on 61 crystals, our DFT code and VASP agreed within 0.05 eV on a centre and 1 point on a share nine times in ten, but another choice of orbitals often changes a share by 10 to 60% of itself, and typically moves a centre by 0.1 eV, or by 0.3 for an early metal's d and 0.7 for a metal's p."}, "notes": ["Our DFT code projects the states on free atoms' orbitals, made orthogonal by Löwdin's method, and our own script averages over energy, so counts and shares are approximate.", "A shell's centre is the mean energy of the middle 80% of its filled states, over all its element's atoms, and its marks are the means around their 10% and 90% points. Its count includes its share of the bonds, so a formally empty shell has one too.", "In our tests against measurement (in arXiv:1505.05245 and arXiv:2007.11150), r²SCAN put the d states of Zn and Cd 1.6 to 3.2 eV too high.", "Energies are from the valence-band top, and states are counted down to −17 eV. A shell may have gaps between its marks, so its centre is a mean and needn't be a level. Weight in a distant band can pull a mark far out, and the centre too.", "The shares of the highest filled and the lowest empty state are means over any states that are degenerate with them. Those within 0.3 eV can differ, since a flatter band nearby can outweigh that state.", "These states are calculated without spin–orbit coupling, which would split Hg 5d and Se 4p.", "The remaining notes are on the crystal's structure and ground state.", "Without spin–orbit coupling, a narrow gap in r²SCAN+rVV10 of a compound of Sb, Te, Hg or Tl can be too wide as well as too narrow."], "caution": "Some of these results are doubtful; see the notes after them.", "values": {"filled_shells": {"K 3p": {"electrons_per_atom": 6.0, "centre_eV": -14.21, "lower_mark_eV": -14.3, "upper_mark_eV": -14.0}, "Hg 5d": {"electrons_per_atom": 10.0, "centre_eV": -6.81, "lower_mark_eV": -7.2, "upper_mark_eV": -6.1}, "Zn 3d": {"electrons_per_atom": 10.0, "centre_eV": -6.96, "lower_mark_eV": -7.2, "upper_mark_eV": -6.6}, "Se 4p": {"electrons_per_atom": 5.2, "centre_eV": -2.55, "lower_mark_eV": -5.4, "upper_mark_eV": -1.0}}, "shares_within_0.3_eV_of_the_valence_band_top_percent": {"Se 4p": 89, "Hg 5d": 7, "Zn 3d": 1, "the rest": 3}, "shares_within_0.3_eV_of_the_conduction_band_bottom_percent": {"Se 4p": 36, "Hg 5d": 1, "the rest": 63}, "shares_of_the_highest_filled_state_percent": {"Se 4p": 91, "Hg 5d": 8, "Zn 3d": 1, "the rest": 1}, "shares_of_the_lowest_empty_state_percent": {"Se 4p": 34, "Hg 5d": 1, "the rest": 65}}, "structure": {"cell": {"a": 16.359, "b": 4.006, "c": 7.533, "beta": 109.68}, "sites": [["K", "4i", 0.1241, 0, 0.5299], ["Hg", "2a", 0, 0, 0], ["Zn", "4i", 0.3252, 0, 0.0105], ["Se", "4i", 0.2187, 0, 0.1948], ["Se", "4i", 0.4732, 0, 0.2277]], "relaxed_in": "r²SCAN+rVV10", "starting_structure": "a calculated one from the Alexandria database"}, "ground_state": {"method": "r²SCAN+rVV10", "program": "our DFT code", "energy_above_hull_meV_per_atom": 31, "magnetic_order": "none"}, "notes_on_the_results": {"notes": ["The highest energy at which K 3p holds most of the states is −14.08 eV, and the next band begins 0.40 eV above that.", "The rest of the states lies in shells that aren't named, such as most elements' outer s, or in no orbital, as between the atoms. At the conduction-band bottom it is so large that the named shells are a poor description. Most metals' empty p shells aren't projected on, so their neighbours' counts and shares take in part of that weight."]}, "run_times": {"this_property": ["Our DFT code, r²SCAN+rVV10 single point with density of states (9 atoms, 196 k-points, 1,568-point k-mesh for the density of states): 48 s on 16 vCPUs (Intel Xeon)."]}}